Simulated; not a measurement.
{"formula": "BaPtTe", "space_group": "P6_3/mmc", "property": "relaxed structure and formation energy", "method": {"name": "r²SCAN+rVV10", "program": "our DFT code"}, "notes": ["A learned potential took the relaxation's first steps, and DFT finished it. No distortion of lower symmetry was looked for, except any that an order of spins or orbitals brings, so the crystal may be unstable against one.", "The values with spin–orbit coupling rest on a further run, with no atom moved. All the others leave it out. In our tests on six compounds, our DFT code and VASP differed by 0.01 eV per atom on average in the coupling's effect on the formation energy.", "The hull is built from a list of measured and predicted phases of these elements, in the same method. Most of those were relaxed by a learned potential and then loosely by DFT, which in a few left the potential's cell as it was.", "In our tests the cohesive energies of 22 transition metals missed by 0.4 eV per atom on average, and a compound carries its elements' errors in proportion.", "The states at the Fermi level are averaged over about 0.1 eV.", "The formation energy is relative to bcc Ba, fcc Pt and trigonal Te.", "Our list of phases has no other structure of this formula, so none was compared."], "structure": {"cell": {"a": 4.65, "c": 9.181}, "sites": [["Ba", "2a", 0, 0, 0], ["Pt", "2c", "1/3", "2/3", 0.25], ["Te", "2d", "1/3", "2/3", 0.75]], "relaxed_in": "r²SCAN+rVV10", "before_relaxation": {"source": "a calculated one from the Alexandria database", "space_group": "P6_3/mmc", "cell": {"a": 4.701, "c": 9.363}, "sites": [["Ba", "2a", 0, 0, 0], ["Pt", "2c", "1/3", "2/3", 0.25], ["Te", "2d", "1/3", "2/3", 0.75]]}}, "values": {"formation_energy_eV_per_atom": -1.287, "energy_above_hull_meV_per_atom": 122, "cohesive_energy_eV_per_atom": 4.9, "band_gap_eV": 0.0, "states_at_fermi_level_per_eV_per_atom": 0.08, "unenhanced_sommerfeld_coefficient_mJ_per_K2_per_mol_of_atoms": 0.19, "density_g_per_cm3": 8.89, "volume_Å3_per_atom": 28.65, "magnetic_order": "none", "formation_energy_with_spin_orbit_eV_per_atom": -1.244, "band_gap_with_spin_orbit_eV": 0.0, "states_at_fermi_level_with_spin_orbit_per_eV_per_atom": 0.08, "dimensions_of_bonding": 3, "is_polar": false, "nearest_neighbours_Å": {"Pt–Te": 2.68, "Ba–Pt": 3.53}, "neighbours": {"Ba": "6 Pt at 3.53 Å and 6 Te at 3.53 Å [BaTe₆ octahedron, angles 82 to 98°]", "Pt": "3 Te at 2.68 Å and 6 Ba at 3.53 Å [PtTe₃ trigonal plane]", "Te": "3 Pt at 2.68 Å and 6 Ba at 3.53 Å"}, "lowest_mixture_of_other_formulas": [{"formula": "BaTe", "space_group": "Fm-3m", "share_of_atoms": 0.667, "formation_energy_eV_per_atom": -2.114, "structure_is_from": "the Materials Project"}, {"formula": "Pt", "share_of_atoms": 0.333}], "energy_above_that_mixture_meV_per_atom": 122}, "notes_on_the_results": {"notes": ["Through its 6 Te, Ba shares faces with 2 Ba, edges with 6 Ba and 6 Pt, and corners with 12 Ba (Ba–Te–Ba 135°) and 6 Pt. Through its 3 Te, Pt shares edges with 6 Ba, and corners with 6 Ba and 6 Pt (Pt–Te–Pt 120°).", "No lower state came from starting with parallel spins.", "It has no gap, as the valence and conduction bands overlap, by at least 0.27 eV.", "With spin–orbit coupling it has no gap, as the valence and conduction bands overlap by at least 0.21 eV. Without it there is none, as they overlap by at least 0.27 eV. The two overlaps come from different k-points, so a change in them needn't all be the coupling's."], "on_the_method": {"known_error": "On compounds with a large volume per atom in our tests, it missed measured formation enthalpies by 0.06 eV per atom and volumes by 1.7% on average. Its competing phases and elements may have used any of our builds. Put on one zero, their energies agreed within 0.13 meV per atom in nine of ten, but about one magnetic run in fifty ended in another state."}}, "run_times": {"relaxation_and_ground_state": ["The learned potential PET-MAD, first guess at the structure, which DFT may not use (6 atoms): 12 s on 4 vCPUs (Intel Xeon).", "Our DFT code, r²SCAN+rVV10 single point, 6 runs (6 atoms): from 6 s (256 k-points, light settings) to 16 s (726 k-points) on 4 vCPUs (AMD EPYC), summing to 67 s.", "Our DFT code, r²SCAN+rVV10 relaxation (6 atoms, 147 k-points, 5 steps): 13 s on 4 vCPUs (AMD EPYC).", "Our DFT code, r²SCAN+rVV10 single point with band energies, 3 runs (6 atoms, 405 k-points): from 13 s (bands at 21 k-points) to 17 s (bands at 114 k-points) on 4 vCPUs (AMD EPYC), summing to 44 s.", "Our DFT code, r²SCAN+rVV10 single point with band energies (6 atoms, 405 k-points, bands at 331 k-points): 9 s on 16 vCPUs (AMD EPYC).", "Our DFT code, r²SCAN+rVV10 single point with density of states (6 atoms, 196 k-points, 1,568-point k-mesh for the density of states): 17 s on 4 vCPUs (AMD EPYC).", "Our DFT code, r²SCAN+rVV10+SOC single point with density of states (6 atoms, 196 k-points, 1,568-point k-mesh for the density of states): 70 s on 16 vCPUs (Intel Xeon).", "Our DFT code, r²SCAN+rVV10+SOC single point with band energies (6 atoms, 196 k-points, bands at 10 k-points): 10 s on 16 vCPUs (AMD EPYC).", "Together these used 34 vCPU-minutes."]}}